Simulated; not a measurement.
{"formula": "YRuB", "space_group": "P-6m2", "property": "Bader charges", "method": {"name": "r²SCAN, with Bader's analysis of the density", "program": "our DFT code", "known_error": "In our tests on over 100 crystals, our DFT code's and VASP's mean charges of an element differed by 0.01 e in the median, and by about 0.3 e at most, in perchlorates, where our DFT code's match a calculation with all the electrons."}, "notes": ["A Bader charge is not an oxidation state: in a salt it's usually smaller, and in an alloy it also counts how the atoms share the space.", "Our own script averages the atoms' charges, and gives any maximum of the density on a bond between two like atoms of a non-metal or metalloid to those atoms.", "Electrons between the atoms, as in an electride, count as an atom's unless the density has a maximum there."], "structure": {"cell": {"a": 3.633, "c": 4.256}, "sites": [["Y", "1a", 0, 0, 0], ["Ru", "1d", "1/3", "2/3", 0.5], ["B", "1f", "2/3", "1/3", 0.5]], "relaxed_in": "r²SCAN", "starting_structure": "a calculated one from the Alexandria database"}, "values": {"mean_charges_e": {"Y": 1.7, "Ru": -1.16, "B": -0.54}, "mean_basin_volumes_Å3": {"Y": 14.9, "Ru": 21.7, "B": 12.0}}, "ground_state": {"method": "r²SCAN", "program": "our DFT code", "energy_above_hull_meV_per_atom": 65, "magnetic_order": "none"}, "run_times": {"this_property": ["Our DFT code, r²SCAN single point with Bader charges (3 atoms, 5,184 k-points): 10 s on 4 vCPUs (Intel Xeon)."]}}